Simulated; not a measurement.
{"formula": "GeSi2As4", "space_group": "I-42m", "property": "electric field gradients and quadrupole couplings", "method": {"name": "r²SCAN", "program": "dft", "known_error": "In our tests on 74 crystals, 83 quadrupole couplings of various elements lay typically 10% from the measured ones, and within 25% four times in five, though small ones can be far off."}, "notes": ["The gradients are for atoms at rest. Vzz is the tensor's principal value of largest size. A coupling is the size of eQVzz/h, for the isotope's tabulated quadrupole moment Q (Stone, IAEA, INDC(NDS)-0833, 2021)."], "caution": "The crystal's structure or ground state is in some doubt; see the notes after the results.", "structure": {"cell": {"a": 5.351, "c": 10.92}, "sites": [["Ge", "2a", 0, 0, 0], ["Si", "4d", 0, 0.5, 0.25], ["As", "8i", 0.2219, 0.2219, 0.3837]], "relaxed_in": "r²SCAN", "starting_structure": "a calculated one from the Alexandria database"}, "values": {"sites": {"Ge": {"Vzz_1e21_V_per_m2": -0.72, "asymmetry": 0.0, "isotope": "73Ge", "quadrupole_coupling_size_MHz": 3.39, "highest_NQR_line_MHz": 0.565}, "Si": {"Vzz_1e21_V_per_m2": 0.21, "asymmetry": 0.0}, "As": {"Vzz_1e21_V_per_m2": -12.8, "asymmetry": 0.28, "Vzz_axis": "at 64° to its shortest bond (to Si)", "isotope": "75As", "quadrupole_coupling_size_MHz": 96.0, "highest_NQR_line_MHz": 48.7}}}, "ground_state": {"method": "r²SCAN", "program": "dft", "energy_above_hull_meV_per_atom": 70, "magnetic_order": "none"}, "notes_on_the_results": {"notes": ["By Löwdin's projections, As's p orbital along the axis of Vzz holds 1.33 electrons, and the two across it 1.06 each on average. These counts move charge from anions to cations, so they compare only between sites with like neighbours, and to about 0.03 electron. In our tests such counts followed large changes of a gradient, but not always those of about 10%.", "The remaining notes are on the crystal's structure and ground state.", "In r²SCAN, a gap as narrow as this crystal's is often half the real one, or less."]}, "run_times": {"this_property": ["r²SCAN single point with electric field gradients (7 atoms, 245 k-points): 7 s on 4 vCPUs (AMD EPYC).", "r²SCAN single point (7 atoms, 245 k-points): 9 s on 4 vCPUs (AMD EPYC).", "Together these used 64 vCPU-seconds."]}}